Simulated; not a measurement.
{"formula": "BaAg2Nb2O7", "space_group": "Imm2", "property": "refractive index and optical absorption", "method": {"name": "r²SCAN by independent particles, moved to HSE06's gap, without excitons, local fields, phonons or spin–orbit coupling", "program": "dft", "known_error": "In our tests on 54 crystals with direct gaps over 1.2 eV, it missed the refractive index measured below the gap by 3% on average, while Abbe numbers were about a quarter too high, and absorption near the edge was often only half the measured."}, "notes": ["The onsets share the error of HSE06's gap. In our tests on 25 oxides of early transition metals to which it gave 2 to 4 eV, HSE06 missed the measured gap, mostly an edge of absorption, by 0.4 eV on average, and was usually too wide.", "The remaining notes are on the crystal's structure and ground state.", "r²SCAN puts Cu's and Ag's filled d levels too high, so such a compound's gap is typically 0.8 to 1.5 eV too narrow, and can close."], "values": {"refractive_index_at_long_wavelengths": 2.23, "electronic_permittivity": 4.96, "refractive_index_at_589_nm": 2.32, "refractive_index_at_589_nm_by_polarisation": {"along a": 2.31, "along b": 2.4, "along c": 2.24}, "birefringence_at_long_wavelengths": 0.122, "birefringence_at_589_nm": 0.163, "abbe_number": 17, "onset_of_direct_absorption_at_1_per_μm_eV": 3.16, "onset_above_band_gap_eV": 0.24, "onset_of_direct_absorption_at_10_per_μm_eV": 4.14, "direct_absorption_at_589_nm_per_μm": 0, "efficiency_of_an_ideal_solar_cell_0.5_μm_thick_by_direct_absorption_percent": 3.7}, "structure": {"cell": {"a": 3.979, "b": 21.603, "c": 4.034}, "sites": [["Ag", "4d", 0, 0.2298, 0], ["Ba", "2a", 0, 0, 0.3358], ["Nb", "4d", 0, 0.401, 0.3511], ["O", "2b", 0, 0.5, 0.321], ["O", "4d", 0, 0.0915, 0.8177], ["O", "4d", 0, 0.3138, 0.3217], ["O", "4d", 0, 0.4089, 0.8171]], "relaxed_in": "r²SCAN", "starting_structure": "a calculated one from the Alexandria database"}, "ground_state": {"method": "r²SCAN", "program": "dft", "energy_above_hull_meV_per_atom": 65, "magnetic_order": "none"}, "notes_on_the_results": {"notes": ["Every transition is moved up by 1.12 eV, which makes the least direct gap 2.92 eV, as in HSE06. That is also its band gap.", "The transition across r²SCAN's least direct gap, at Γ, is weak: its Kane energy 2|p|²/m is 0.16 eV, as a mean over polarisations (0.49 along a, 0.00 along b and 0.00 along c). The first transition at that point whose mean Kane energy is 1 eV or more lies 1.19 eV higher.", "Some polarisation reaches 1 per μm at 2.97 eV, and at 3.58 eV all of them do, a spread of 0.61 eV. By axis, it is first reached at 2.97 eV along a, 3.17 eV along b and 3.58 eV along c.", "Up to 10 eV, the mean ε₂, smoothed by 0.1 eV, has peaks of 7.3 at 5.9 eV and 4.1 at 9.0 eV.", "Sunlight (AM1.5G) offers 2.3 mA/cm² above the band gap of 2.92 eV, of which a film 500 nm thick on a mirror, with no reflection at its front, absorbs 1.5. With only the radiative loss of a perfect absorber with that gap, a film's efficiency would be 3.7%."]}, "run_times": {"this_property": ["HSE06 single point with band energies (12 atoms, 64 k-points, bands at 5 k-points): 28 s on 16 vCPUs (AMD EPYC).", "r²SCAN single point with independent-particle optics (12 atoms, 100 k-points, 50-point k-mesh for the optics, 111 bands, k·p interpolation between the k-points): 63 s on 4 vCPUs (AMD EPYC).", "r²SCAN single point with independent-particle optics (12 atoms, 100 k-points, 1 k-point for the optics, 33 empty bands): 24 s on 4 vCPUs (AMD EPYC).", "Together these used 13 vCPU-minutes."]}}